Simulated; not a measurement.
{"material": "amorphous Y₀.₈Ti₀.₂O₁.₆ on InAlAs₂", "family": "amorphous insulators on silicon, germanium and other cubic channels", "design": {"channel": "InAlAs2", "host": "Y", "guest": "Ti", "share": 0.2, "nitrogen": 0}, "what": "one cell of amorphous Y₀.₈Ti₀.₂O₁.₆", "formula": "Ti8Y32O64", "method": "Quenched from the melt with the learned potential PET-MAD, which also gave the vibrations, and relaxed with its cell in r²SCAN (our DFT code). The gap with vibrations is from one snapshot, so its difference from the gap at rest is noisy. A gap is at Γ. It passes over one filled level for every 20 anions, and up to as many empty ones that are spread over fewer than ten atoms. The optical permittivity is from r²SCAN in VASP.", "check_against_measurements": {"summary": "This method failed its check, against internal photoemission from one group on 12 channels and photoemission from seven groups on silicon. Between channels, a change in the insulator's conduction edge over the channel's valence edge was 0.68 eV off (root mean square), where 0.5 was allowed and predicting no change gives 0.70. A change of insulator was 0.69 eV off for electrons, against 0.64, and 0.87 for holes, against 0.92. Without silica, both were about twice as far off as predicting no change. Against internal photoemission, the conduction edges of insulators other than silica lay 0.5 eV too low on silicon, on average, and 0.5 eV too high on germanium. Barriers for holes were 0.7 eV too high on average, and Al₂O₃'s and HfO₂'s on silicon 0.9 to 2.3 eV too high. Nine of the alloy channels weren't compared, SiGe among them. The channel's gap, which the barrier for electrons subtracts, is unchecked, as are the density, the permittivity and the bonds.", "properties": {}}, "caveats": ["By our own rule, a cell is partly crystallised if its cations' strongest Bragg peak is over half a perfect crystal's. Glassy ones have 0.15 to 0.4 of it, and some lie between.", "The hybrid's gaps of these glasses can miss those of real films by about 2 eV either way. Silica's is 9.9 eV against a measured 8.9 (Afanas'ev and Stesmans, 2000)."], "quench_ps": 13.8, "partly_crystallised": false, "density_g_cm3": 4.689, "optical_permittivity_zz": 3.903, "gap_ev": {"r2scan": 3.629, "hse06": 4.856, "dielectric_dependent_pbe0": 5.683, "dielectric_dependent_pbe0_with_vibrations": 5.431}, "cations": {"Ti": {"anions_around": 5.125, "median_bond_angstrom": 1.917}, "Y": {"anions_around": 6.344, "median_bond_angstrom": 2.288}}, "largest_force_left_ev_angstrom": 0.045, "structure_from_learned_potential": {"lattice_angstrom": [[11.448, 0.0, 0.0], [0.0, 11.448, 0.0], [0.0, 0.0, 11.448]], "sites_fractional": [["O", 0.9971, 0.3732, 0.7699], ["O", 0.6894, 0.4086, 0.2129], ["O", 0.9306, 0.1588, 0.0467], ["O", 0.0672, 0.6985, 0.2818], ["O", 0.2238, 0.8967, 0.0137], ["O", 0.9087, 0.9926, 0.3863], ["Y", 0.1971, 0.8082, 0.1948], ["Y", 0.1009, 0.5522, 0.1385], ["Y", 0.8996, 0.7547, 0.1218], ["O", 0.2423, 0.3484, 0.8489], ["Y", 0.6428, 0.3382, 0.7543], ["O", 0.9704, 0.3237, 0.5101], ["O", 0.1991, 0.3678, 0.5558], ["Y", 0.6588, 0.5023, 0.0378], ["Y", 0.5508, 0.1134, 0.5007], ["O", 0.3891, 0.2075, 0.5093], ["Y", 0.5526, 0.25, 0.2134], ["Y", 0.4586, 0.7151, 0.0393], ["O", 0.4902, 0.5381, 0.939], ["O", 0.6842, 0.1381, 0.1423], ["Ti", 0.3902, 0.8483, 0.7824], ["Y", 0.4785, 0.5908, 0.7459], ["Y", 0.3466, 0.029, 0.0783], ["O", 0.6852, 0.0389, 0.8736], ["O", 0.2165, 0.4499, 0.294], ["O", 0.6843, 0.9855, 0.5336], ["Y", 0.9221, 0.5336, 0.8987], ["O", 0.9051, 0.5585, 0.0973], ["O", 0.0855, 0.361, 0.0976], ["O", 0.9193, 0.1368, 0.623], ["Ti", 0.106, 0.4067, 0.4264], ["O", 0.6928, 0.5302, 0.7603], ["O", 0.6553, 0.7024, 0.0242], ["O", 0.6277, 0.2399, 0.3874], ["Y", 0.0967, 0.264, 0.9287], ["O", 0.5904, 0.1613, 0.6832], ["Ti", 0.175, 0.9972, 0.7286], ["O", 0.7689, 0.3722, 0.6027], ["O", 0.8134, 0.6744, 0.5847], ["Ti", 0.4378, 0.8306, 0.3477], ["O", 0.5768, 0.7602, 0.384], ["O", 0.1818, 0.1337, 0.0653], ["O", 0.5092, 0.586, 0.1822], ["Y", 0.9027, 0.3547, 0.153], ["Y", 0.5024, 0.0841, 0.841], ["Y", 0.7609, 0.0554, 0.694], ["Ti", 0.0016, 0.8691, 0.3566], ["O", 0.8573, 0.7749, 0.31], ["O", 0.8051, 0.2327, 0.7831], ["O", 0.0791, 0.6485, 0.7175], ["Y", 0.0498, 0.9889, 0.9953], ["O", 0.1576, 0.9328, 0.3557], ["Y", 0.7217, 0.8445, 0.9097], ["Y", 0.6571, 0.808, 0.5627], ["O", 0.5823, 0.5832, 0.5601], ["O", 0.3548, 0.712, 0.8656], ["O", 0.0182, 0.7896, 0.5059], ["O", 0.3166, 0.5704, 0.6383], ["O", 0.4807, 0.9008, 0.9203], ["O", 0.0913, 0.5502, 0.494], ["O", 0.443, 0.4677, 0.37], ["O", 0.4257, 0.17, 0.9838], ["Y", 0.4077, 0.3616, 0.9342], ["Ti", 0.7281, 0.5417, 0.6011], ["O", 0.465, 0.3966, 0.7245], ["O", 0.3878, 0.3768, 0.1376], ["O", 0.3206, 0.7375, 0.3892], ["Y", 0.1641, 0.4731, 0.7222], ["O", 0.7646, 0.5216, 0.4292], ["Ti", 0.3665, 0.5089, 0.2284], ["Y", 0.8494, 0.0491, 0.2024], ["O", 0.3738, 0.1394, 0.2434], ["Y", 0.7563, 0.1913, 0.9704], ["O", 0.9745, 0.4489, 0.3149], ["O", 0.8921, 0.2133, 0.2962], ["O", 0.403, 0.8585, 0.1892], ["O", 0.1523, 0.2246, 0.3679], ["Y", 0.2243, 0.2652, 0.1992], ["O", 0.4362, 0.9632, 0.4365], ["O", 0.5089, 0.7916, 0.6936], ["Y", 0.0083, 0.1357, 0.456], ["O", 0.2469, 0.8309, 0.6975], ["Y", 0.3835, 0.3918, 0.5427], ["O", 0.817, 0.3866, 0.9803], ["O", 0.8761, 0.7144, 0.8779], ["O", 0.1085, 0.5408, 0.9248], ["O", 0.0109, 0.9202, 0.1853], ["O", 0.1127, 0.1019, 0.8321], ["Y", 0.6011, 0.5713, 0.3478], ["Y", 0.2011, 0.708, 0.5465], ["Y", 0.1566, 0.7292, 0.8844], ["Y", 0.2789, 0.0796, 0.424], ["O", 0.7679, 0.8675, 0.7203], ["Ti", 0.9062, 0.2911, 0.6663], ["O", 0.1525, 0.0487, 0.5816], ["O", 0.0752, 0.7333, 0.0544], ["O", 0.0576, 0.8919, 0.8082], ["O", 0.3413, 0.0116, 0.7649], ["Y", 0.9323, 0.6246, 0.4065], ["Y", 0.9395, 0.7784, 0.6999], ["O", 0.2881, 0.6267, 0.1394], ["Y", 0.7928, 0.3367, 0.4015], ["O", 0.6007, 0.3156, 0.9386], ["O", 0.8403, 0.9201, 0.0355]]}, "structure_after_r2scan": {"lattice_angstrom": [[11.901, 0.144, -0.02], [0.144, 11.572, -0.01], [-0.02, -0.01, 10.935]], "sites_fractional": [["O", 0.9945, 0.3696, 0.7709], ["O", 0.6684, 0.4112, 0.2209], ["O", 0.929, 0.1505, 0.0507], ["O", 0.0894, 0.6963, 0.3088], ["O", 0.2273, 0.8971, 0.0184], ["O", 0.9124, 0.9929, 0.3881], ["Y", 0.2056, 0.8014, 0.2029], ["Y", 0.1053, 0.5493, 0.1432], ["Y", 0.9091, 0.7582, 0.1044], ["O", 0.2514, 0.3575, 0.8366], ["Y", 0.6438, 0.3418, 0.746], ["O", 0.9749, 0.3263, 0.5119], ["O", 0.1945, 0.3591, 0.5617], ["Y", 0.6535, 0.4984, 0.0351], ["Y", 0.5366, 0.1075, 0.4916], ["O", 0.3778, 0.196, 0.5172], ["Y", 0.5429, 0.2456, 0.1926], ["Y", 0.4585, 0.7119, 0.0388], ["O", 0.4872, 0.5383, 0.9285], ["O", 0.6857, 0.1416, 0.1456], ["Ti", 0.3869, 0.8542, 0.7793], ["Y", 0.4598, 0.597, 0.7329], ["Y", 0.3532, 0.0232, 0.0729], ["O", 0.6806, 0.043, 0.8729], ["O", 0.2255, 0.4451, 0.3021], ["O", 0.6698, 0.9814, 0.5291], ["Y", 0.9139, 0.5312, 0.9012], ["O", 0.9184, 0.5608, 0.1017], ["O", 0.0961, 0.3566, 0.0926], ["O", 0.9108, 0.1383, 0.6177], ["Ti", 0.1052, 0.4024, 0.4303], ["O", 0.7435, 0.512, 0.7735], ["O", 0.6411, 0.6945, 0.0106], ["O", 0.6061, 0.2388, 0.383], ["Y", 0.114, 0.2733, 0.9119], ["O", 0.5892, 0.1666, 0.6769], ["Ti", 0.1773, 0.9965, 0.7265], ["O", 0.766, 0.3662, 0.5911], ["O", 0.8249, 0.6729, 0.5896], ["Ti", 0.4386, 0.8252, 0.3523], ["O", 0.5755, 0.7556, 0.3884], ["O", 0.1948, 0.1367, 0.0578], ["O", 0.5035, 0.585, 0.1859], ["Y", 0.9253, 0.3461, 0.1547], ["Y", 0.5049, 0.0847, 0.8364], ["Y", 0.7552, 0.0592, 0.6858], ["Ti", 0.0024, 0.8676, 0.3564], ["O", 0.8765, 0.7723, 0.3056], ["O", 0.7978, 0.2347, 0.7812], ["O", 0.0839, 0.6659, 0.7147], ["Y", 0.0688, 0.0053, 0.0009], ["O", 0.1554, 0.9298, 0.3534], ["Y", 0.7073, 0.8473, 0.9153], ["Y", 0.66, 0.8042, 0.5678], ["O", 0.6022, 0.5898, 0.5819], ["O", 0.3535, 0.7185, 0.8637], ["O", 0.0138, 0.7972, 0.5136], ["O", 0.3053, 0.5675, 0.6346], ["O", 0.4776, 0.9064, 0.9234], ["O", 0.0843, 0.5436, 0.5095], ["O", 0.4418, 0.4738, 0.3852], ["O", 0.437, 0.1743, 0.9888], ["Y", 0.4117, 0.366, 0.9243], ["Ti", 0.7462, 0.5416, 0.6059], ["O", 0.471, 0.4019, 0.717], ["O", 0.3896, 0.3787, 0.1363], ["O", 0.3247, 0.7351, 0.3888], ["Y", 0.1492, 0.4845, 0.7144], ["O", 0.7683, 0.5219, 0.4248], ["Ti", 0.3667, 0.5092, 0.2345], ["Y", 0.8428, 0.0413, 0.202], ["O", 0.3764, 0.1355, 0.2432], ["Y", 0.7592, 0.1968, 0.9729], ["O", 0.9941, 0.4538, 0.3073], ["O", 0.8826, 0.2168, 0.3005], ["O", 0.4045, 0.8557, 0.1887], ["O", 0.1495, 0.2213, 0.3599], ["Y", 0.2371, 0.2667, 0.1964], ["O", 0.4254, 0.9574, 0.4396], ["O", 0.5056, 0.796, 0.691], ["Y", 0.0053, 0.1411, 0.4489], ["O", 0.2503, 0.837, 0.6881], ["Y", 0.3704, 0.3793, 0.5459], ["O", 0.8169, 0.3856, 0.9974], ["O", 0.8778, 0.7211, 0.8932], ["O", 0.1011, 0.5398, 0.9169], ["O", 0.0065, 0.9197, 0.1741], ["O", 0.1151, 0.1068, 0.826], ["Y", 0.596, 0.5665, 0.3557], ["Y", 0.1872, 0.7096, 0.5318], ["Y", 0.1618, 0.7307, 0.8862], ["Y", 0.2718, 0.0733, 0.4241], ["O", 0.7696, 0.8719, 0.7211], ["Ti", 0.9013, 0.2915, 0.6626], ["O", 0.1477, 0.0517, 0.5778], ["O", 0.0871, 0.7272, 0.0638], ["O", 0.0645, 0.8962, 0.8155], ["O", 0.3376, 0.0155, 0.7708], ["Y", 0.935, 0.6209, 0.4058], ["Y", 0.941, 0.7879, 0.7083], ["O", 0.2896, 0.6219, 0.1402], ["Y", 0.7606, 0.3303, 0.3865], ["O", 0.6028, 0.3224, 0.9431], ["O", 0.801, 0.9104, 0.0618]]}, "run_times": ["r²SCAN and HSE06 on the channel's crystal in our DFT code (8 atoms): 322 s on 16 vCPUs (Intel Xeon).", "melt, quench and vibrations of the glass with PET-MAD, 6 runs (104 atoms): 2,164 to 2,673 s each on 4 vCPUs (AMD EPYC).", "r²SCAN relaxation of the glass in our DFT code, 6 runs (104 atoms): 203 to 1,506 s each on 16 vCPUs (AMD EPYC, Intel Xeon).", "levels of the glass in our DFT code, once with HSE06 and twice with dielectric-dependent PBE0, 6 runs (104 atoms): 273 to 730 s each on 16 vCPUs (AMD EPYC, Intel Xeon).", "melt and quench of the insulator on the channel with PET-MAD, 10 runs (243 atoms): 545 to 1,285 s each on 16 vCPUs (AMD EPYC, Intel Xeon).", "r²SCAN relaxation of the stack in our DFT code, 10 runs (243 atoms): 254 to 771 s each on 16 vCPUs (AMD EPYC, Intel Xeon)."]}